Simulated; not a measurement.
{"reaction": "BCl2(NMe2) → BCl(NMe2) + Cl", "what": "Loss of Cl from dichloro(dimethylamino)borane as a radical, in the gas", "ligands": {"NMe2": "dimethylamido"}, "about": "Each species is calculated as one uncharged molecule in vacuum, in its lowest form found, whatever its form in a real solid, liquid or vapour. Molecules are chosen to fill series, and some have never been made.", "series": ["Loss of Cl from MCl2(NMe2) as a radical, in the gas", "Loss of X from B(NMe2)X2 as a radical, in the gas", "Loss of Cl from BCl2Z as a radical, in the gas", "Loss of Cl from BClₙ(NMe2)₃₋ₙ as a radical, in the gas"], "method": {"program": "The DFT code, in Gaussian basis sets, with all electrons and scalar relativity (X2C).", "structures": "Shapes, conformers and spins were searched with the learned potential OrbMol-v2. The lowest few of each spin were then relaxed in PBE0-D3(BJ), which also gave the harmonic vibrations. That used x2c-TZVPPall on C and H, and the energies' basis on other atoms.", "energies": "Single points on those structures, each with a search for lower electronic states, in x2c-TZVPPall (quadruple zeta from K on) with added diffuse functions, and with no counterpoise correction. Open shells are unrestricted, and so is a singlet where that lowers it. Each species has the spin that is lowest in ωB97M-V, which is the main method. ωB97M(2) is a double hybrid.", "CCSD(T)": "On restricted Hartree–Fock orbitals, in x2c-TZVPPall, plus MP2's change on going to x2c-QZVPPall with added diffuse functions. Hf to Hg instead have cc-pwCVTZ-PP and cc-pwCVQZ-PP, with core potentials. The valence is correlated, with any shells just under it, and the rest is frozen. It isn't extrapolated to a complete basis.", "thermal_terms": "An ideal gas at 1 bar, of rigid rotors with PBE0-D3(BJ)'s unscaled harmonic vibrations. The entropy of modes under about 100 cm⁻¹ is damped by Grimme's formula. Only one conformer counts, so entropies and free energies of floppy molecules are rough. All the methods share these terms, and the spin–orbit shift.", "charges_and_bond_orders": "Intrinsic charges and spin populations come from the DFT code's own form of intrinsic atomic orbitals, and bond orders are Wiberg–Mayer indices in similar orbitals.", "spin_orbit_coupling": "Only degenerate radicals' first-order lowering is counted, from their PBE0 orbitals, or for a free atom from the DFT code's built-in PBE atom."}, "check_against_measurements": "This reaction counts as unchecked, as the check had too few cases like it. On 36 measured main-group bond enthalpies (nearly all to H, halogens or alkyls, and none of them to Ga or In), ωB97M-V is off by a mean of 10 kJ/mol (3.1%), and passes the marks that were set beforehand.", "check_of_the_search": "Of 139 random reactions that were searched again, with 2.5 times the effort and other random starts, 0 of 263 species and 2 of 32 saddles came out over 4 kJ/mol lower. The largest fall in a barrier was 41 kJ/mol (13%). The reaction enthalpies moved by a mean of 0.1 kJ/mol (0.04%). That leaves out 1 whose repeat hadn't ended.", "products_less_reactants": {"enthalpy_at_298_K_kJ_per_mol": {"ωB97M-V": 510.6, "PBE0-D3(BJ)": 493.4, "r²SCAN-D4": 485.9, "ωB97M(2)": 503.6, "CCSD(T)": 495.3}, "agreement": "The 5 values agree on its sign. They span 25 kJ/mol, or 5% of ωB97M-V's.", "its_parts_kJ_per_mol": {"ωB97M-V electronic energy": 519.3, "spin–orbit shift": -3.7, "PBE0-D3(BJ) zero-point energy": -8.2, "heating to 298 K": 3.1}, "PBE0-D3(BJ)_entropy_at_298_K_J_per_mol_K": 145, "ωB97M-V_Gibbs_energy_at_1_bar_kJ_per_mol": {"298 K": 467, "500 K": 437, "700 K": 407}, "D3(BJ)_dispersion's_part_of_PBE0's_value_kJ_per_mol": 6.5}, "the_broken_bond_in_PBE0-D3(BJ)": {"ligand": "Cl", "distances_Å": {"B–Cl": 1.769}, "bond_order": 1.11, "relaxed_force_constant_N_per_m": 323, "ligand's_intrinsic_charge_e": -0.12, "ligand's_Bader_charge_e": -0.72, "electronic_energy_to_part_the_unrelaxed_fragments_kJ_per_mol": 505, "their_relaxation_afterwards_kJ_per_mol": {"the rest": -3, "the ligand": 0}}, "ceilings_on_the_rate": {"method": "A rough ceiling, as no path was searched: the equilibrium constant, times the rate at which the two products would rejoin if every collision of hard spheres 5 Å across did so, and at most kT/h. A barrier to rejoining, a change of spin or the need to line up makes the real rate lower, perhaps by powers of ten. It's the forward rate alone, in the high-pressure limit, so a small molecule at a reactor's pressure can be far slower, and a surface far faster. The rates aren't checked against measurements, and an error of 10 kJ/mol changes one 8-fold at 300 °C. The methods share their entropies, whose error can be tenfold too, and isn't in the spread.", "200 °C": {"log10_of_the_rate_per_s": {"ωB97M-V": -38.8, "PBE0-D3(BJ)": -36.9, "r²SCAN-D4": -36.1, "ωB97M(2)": -38.1, "CCSD(T)": -37.1}, "spread_across_methods_in_powers_of_ten": 2.7, "in_ωB97M-V": {"set_by": "the products' parting", "ΔH_kJ_per_mol": 511, "log10_of_the_prefactor_of_exp(−ΔH/RT)_per_s": 17.6}}, "300 °C": {"log10_of_the_rate_per_s": {"ωB97M-V": -29.0, "PBE0-D3(BJ)": -27.4, "r²SCAN-D4": -26.8, "ωB97M(2)": -28.4, "CCSD(T)": -27.6}, "spread_across_methods_in_powers_of_ten": 2.2, "in_ωB97M-V": {"set_by": "the products' parting", "ΔH_kJ_per_mol": 511, "log10_of_the_prefactor_of_exp(−ΔH/RT)_per_s": 17.6}}, "400 °C": {"log10_of_the_rate_per_s": {"ωB97M-V": -22.1, "PBE0-D3(BJ)": -20.8, "r²SCAN-D4": -20.2, "ωB97M(2)": -21.6, "CCSD(T)": -20.9}, "spread_across_methods_in_powers_of_ten": 1.9, "in_ωB97M-V": {"set_by": "the products' parting", "ΔH_kJ_per_mol": 511, "log10_of_the_prefactor_of_exp(−ΔH/RT)_per_s": 17.6}}}, "species": [{"species": "BCl2(NMe2)", "name": "dichloro(dimethylamino)borane", "formula": "C2H6BCl2N", "spin": "singlet", "starts_relaxed": {"by the learned potential": 24, "by DFT, until clearly higher": 1}, "in_PBE0-D3(BJ)": {"bonds_to_the_centre": [{"ligand": "Cl", "count": 2, "distances_Å": {"B–Cl": 1.769}, "bond_order": 1.11, "relaxed_force_constant_N_per_m": 323, "ligand's_intrinsic_charge_e": -0.12}, {"ligand": "NMe2", "count": 1, "distances_Å": {"B–N": 1.387}, "bond_order": 1.31, "relaxed_force_constant_N_per_m": 671, "ligand's_intrinsic_charge_e": 0.02}], "angles_degrees": {"Cl–B–Cl": [117], "Cl–B–N": [122]}, "centre's_charge_e": {"intrinsic": 0.22, "Bader": 2.11}, "dipole_moment_D": 3.11, "highest_filled_level_eV": -7.56, "orbital_gap_eV": 7.26, "zero_point_energy_kJ_per_mol": 237.5, "entropy_at_298_K_J_per_mol_K": 354, "strongest_harmonic_infrared_bands_[cm⁻¹,km/mol]": [[955, 250], [1162, 137], [1450, 81], [1567, 191], [3033, 110]], "atoms_Å": "B 0.000 0.000 0.000; Cl 0.663 0.367 -1.598; Cl -1.709 -0.450 0.061; C 0.285 -0.229 2.474; N 0.780 0.062 1.146; C 2.181 0.426 1.147; H -0.766 -0.499 2.442; H 0.407 0.644 3.122; H 0.849 -1.057 2.914; H 2.525 0.637 0.139; H 2.340 1.312 1.769; H 2.782 -0.389 1.562"}}, {"species": "BCl(NMe2)", "name": "chloro(dimethylamido)boron", "formula": "C2H6BClN", "spin": "doublet", "⟨S²⟩_in_ωB97M-V": 0.753, "starts_relaxed": {"by the learned potential": 24, "by DFT, until clearly higher": 1}, "in_PBE0-D3(BJ)": {"bonds_to_the_centre": [{"ligand": "Cl", "count": 1, "distances_Å": {"B–Cl": 1.751}, "bond_order": 1.22, "relaxed_force_constant_N_per_m": 327, "ligand's_intrinsic_charge_e": -0.09}, {"ligand": "NMe2", "count": 1, "distances_Å": {"B–N": 1.376}, "bond_order": 1.39, "relaxed_force_constant_N_per_m": 691, "ligand's_intrinsic_charge_e": 0.01}], "angles_degrees": {"Cl–B–N": [126]}, "centre's_charge_e": {"intrinsic": 0.08, "Bader": 1.47}, "centre's_intrinsic_spin_population": 0.93, "dipole_moment_D": 2.91, "highest_filled_level_eV": -5.7, "orbital_gap_eV": 4.46, "zero_point_energy_kJ_per_mol": 229.3, "entropy_at_298_K_J_per_mol_K": 334, "strongest_harmonic_infrared_bands_[cm⁻¹,km/mol]": [[1159, 114], [1448, 55], [1569, 153], [3028, 105], [3080, 51]], "atoms_Å": "B 0.000 0.000 0.000; Cl 0.612 1.640 0.021; C -1.762 0.274 1.765; N -1.019 -0.492 0.784; C -1.443 -1.873 0.678; H -1.656 -0.176 2.757; H -2.826 0.289 1.511; H -1.393 1.296 1.800; H -2.497 -1.931 0.389; H -0.843 -2.384 -0.072; H -1.325 -2.386 1.638"}}, {"species": "Cl", "name": "chlorine atom", "formula": "Cl", "smiles": "[Cl]", "spin": "doublet", "⟨S²⟩_in_ωB97M-V": 0.752}], "run_times": ["search over shapes, conformers and spins, with the learned potential OrbMol-v2, 2 runs (11 to 12 atoms): 29 to 54 s each on 4 vCPUs (AMD EPYC).", "PBE0-D3(BJ) relaxations and vibrations, in the DFT code, 3 runs (1 to 12 atoms): 5 to 135 s each on 4 vCPUs (AMD EPYC, Intel Xeon).", "single points in four functionals, with PBE0's charges and bond orders, in the DFT code, 3 runs (1 to 12 atoms): 7 to 85 s each on 4 vCPUs (AMD EPYC, Intel Xeon).", "CCSD(T) in a triple-zeta basis, and MP2 in a quadruple-zeta one, in the DFT code (12 atoms): 54 s on 16 vCPUs (AMD EPYC).", "CCSD(T) in a triple-zeta basis, and MP2 in a quadruple-zeta one, in the DFT code (11 atoms): 131 s on 8 vCPUs (AMD EPYC).", "CCSD(T) in a triple-zeta basis, and MP2 in a quadruple-zeta one, in the DFT code (1 atoms): 4 s on 4 vCPUs (AMD EPYC).", "PBE0-D3(BJ) single points of the two unrelaxed fragments, in the DFT code (11 atoms): 7 s on 4 vCPUs (AMD EPYC)."]}